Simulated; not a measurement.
{"formula": "Na3Ba3Sb2As", "space_group": "P-62m", "property": "band gap", "method": {"name": "HSE06, without phonons or spin–orbit coupling, but for the values that name the coupling", "program": "dft", "known_error": "In our tests on 150 semiconductors to which it gave 1 to 4 eV, HSE06 missed the measured gap by 0.3 eV on average, and was up to about 1 eV too narrow in ionic ones."}, "notes": ["The change that spin–orbit coupling makes to the gap is from HSE06 made self-consistent with it.", "In our tests on 16 gaps under 4 eV, HSE06 with the coupling was 0.2 eV narrower than measured on average, and it can be 1 eV narrower in an ionic crystal."], "values": {"band_gap_eV": 1.25, "gap_type": "direct", "valence_top_at": "Γ", "conduction_bottom_at": "Γ", "least_direct_gap_eV": 1.25, "band_gap_with_spin_orbit_eV": 1.18, "least_direct_gap_with_spin_orbit_eV": 1.18}, "structure": {"cell": {"a": 8.366, "c": 4.968}, "sites": [["Na", "3f", 0.2355, 0, 0], ["Ba", "3g", 0.5983, 0, 0.5], ["Sb", "2c", "1/3", "2/3", 0], ["As", "1b", 0, 0, 0.5]], "relaxed_in": "r²SCAN+rVV10", "starting_structure": "a calculated one from the Open Quantum Materials Database"}, "ground_state": {"method": "r²SCAN+rVV10", "program": "dft", "energy_above_hull_meV_per_atom": 15, "band_gap_eV": 1.06, "band_gap_with_spin_orbit_eV": 1.01, "magnetic_order": "none"}, "run_times": {"this_property": ["HSE06 single point with band energies (9 atoms, 96 k-points, bands at 1 k-point): 19 s on 16 vCPUs (AMD EPYC).", "HSE06 single point (9 atoms, 16 k-points): 8 s on 16 vCPUs (Intel Xeon).", "HSE06+SOC single point (9 atoms, 16 k-points): 81 s on 16 vCPUs (Intel Xeon).", "Together these used 29 vCPU-minutes."]}}